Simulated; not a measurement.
{"formula": "LaScMg2", "space_group": "P4/mmm", "property": "plasma frequency and Fermi velocity", "method": {"name": "r²SCAN", "program": "The DFT code and BoltzTraP2 26.3.1", "known_error": "In our tests on 28 metals, its plasma frequencies missed the measured ones by 13% in the median and were mostly too high, most of all in the magnets Fe and FeSn, at 1.7 and 2.6 times the measured."}, "notes": ["BoltzTraP2 interpolated the bands from 192 irreducible k-points. The sums over the Fermi surface are at 300 K, without spin–orbit coupling. The plasma frequency is Drude's, unscreened. All electrons are taken to have one mean free path λ, which isn't calculated. Correlations that make electrons heavier are left out.", "These are the figures of the magnetic order that is given, and can change much with that order."], "caution": "The crystal's structure or ground state is in some doubt; see the notes after the results.", "values": {"plasma_frequency_eV": 3.12, "rms_fermi_velocity_1e5_m_per_s": 3.2, "resistivity_times_mean_free_path_1e-16_ohm_m2": 17.3, "lowest_plasma_frequency_eV": 3.05, "highest_plasma_frequency_eV": 3.26, "resistivity_times_mean_free_path_along_best_axis_1e-16_ohm_m2": 16.6, "resistivity_times_mean_free_path_along_worst_axis_1e-16_ohm_m2": 17.6, "spin_polarisation_of_current_percent": 9}, "structure": {"cell": {"a": 3.656, "c": 8.156}, "sites": [["La", "1a", 0, 0, 0], ["Sc", "1b", 0, 0, 0.5], ["Mg", "2h", 0.5, 0.5, 0.2857]], "relaxed_in": "r²SCAN", "starting_structure": "a calculated one from the Alexandria database"}, "ground_state": {"method": "r²SCAN", "program": "dft", "energy_above_hull_meV_per_atom": 54, "magnetic_order": "ferrimagnetic"}, "notes_on_the_results": {"notes": ["The plasma frequency is 3.05 eV in the ab plane and 3.26 along c, with a root mean square of 3.12.", "The resistivity times λ is 17.6 × 10⁻¹⁶ Ω m² in the ab plane and 16.6 along c, with a harmonic mean of 17.3.", "The mean plasma frequency is 2.11 eV for the spin of the positive moments and 2.30 eV for the spin of the negative moments, which add in squares. In these sums the two spins have 0.52 and 0.48 states per eV and atom, with root-mean-square velocities of 3.00 and 3.40 × 10⁵ m/s. With one relaxation time, the current's spin polarisation is 9%, in favour of the spin of the negative moments.", "The remaining notes are on the crystal's structure and ground state.", "Another structure of this formula, one built by analogy in space group Fm-3m, lies 8 meV per atom below the crystal.", "DFT often gives a metal weak moments that the real one lacks, so this one's may not be real."]}, "run_times": {"this_property": ["r²SCAN single point with band energies, 3 runs (4 atoms, 1,960 k-points, spin-polarised): from 13 s (bands at 320 k-points) to 17 s (bands at 192 k-points) on 16 vCPUs, summing to 47 s.", "BoltzTraP2, band interpolation and Boltzmann transport, 2 runs (4 atoms, 10 bands): 4 s (75 irreducible k-points) and 5 s (192 irreducible k-points) on 4 vCPUs (Intel Xeon).", "Together these used 13 vCPU-minutes."]}}